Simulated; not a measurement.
{"formula": "Zr3Ag2", "space_group": "I4/mmm", "property": "magnetic ground state among collinear orders", "method": {"name": "r²SCAN", "program": "dft", "known_error": "On metals with no moment on V to Ni or in an f shell in our tests, it told rightly whether a magnet has a net moment or is an antiferromagnet in 4 of 7, gave moments to 7 of 18 that have no magnetic order, and made weak magnets' moments several times too large. Its competing phases and elements may have used any of our builds. Put on one zero, their energies agreed within 0.13 meV per atom in nine of ten, but about one magnetic run in fifty ended in another state."}, "notes": ["The moments are spins alone, and a site's is that within a sphere whose radius is about 0.4 of its atom's shortest bond.", "A label such as Zr1 counts that element's sites, in the structure's order."], "caution": "Some of these results are doubtful; see the notes after them.", "values": {"magnetic_order": "antiferromagnetic", "kind_of_order_is_decided_in_this_method": true, "net_moment_μB_per_formula_unit": 0.0, "site_moments_μB": {"Zr1": [0.42, -0.42]}, "list_of_orders": [{"order": "the ground state's order (spins opposed in half of the Zr1–Zr1 pairs at 3.18 Å and 1/4 at 10.52 Å)", "energy_meV_per_magnetic_atom": -0.9}, {"order": "parallel spins (0.5 μB on Zr)", "energy_meV_per_magnetic_atom": 0}, {"order": "spins opposed in none of the Zr1–Zr1 pairs at 3.18 Å and all at 10.52 Å", "energy_meV_per_magnetic_atom": 2.4}, {"order": "no moments", "energy_meV_per_magnetic_atom": 14.4}]}, "structure": {"cell": {"a": 3.174, "c": 20.599}, "sites": [["Zr", "2a", 0, 0, 0], ["Zr", "4e", 0, 0, 0.1978], ["Ag", "4e", 0, 0, 0.4021]], "relaxed_in": "r²SCAN", "starting_structure": "a calculated one from the Alexandria database"}, "ground_state": {"method": "r²SCAN", "program": "dft", "energy_above_hull_meV_per_atom": 62}, "notes_on_the_results": {"notes": ["By their coarse meshes of k-points, the list's energies can be several meV off.", "Spins are opposed in half of the Zr1–Zr1 pairs at 3.17 Å and in half at 4.49 Å. The spins form (110) layers 2.2 Å apart, two up and two down. DFT often gives a metal weak moments that the real one lacks, so this one's may not be real.", "This is the lowest state found from six collinear starts. The list's distances and energies, per magnetic atom, are from rougher runs with fewer k-points, on the structure relaxed from parallel spins. With the two compared states relaxed and with the full k-points, this state lies 7.0 meV per magnetic atom below parallel spins. The atoms that count as magnetic here are 1/3 of the Zr.", "In its magnetic order, a distortion shifts atoms by up to 0.03 Å, which is averaged out in the structure that is given."]}}